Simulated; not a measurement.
{"formula": "YMgPdAu", "space_group": "F-43m", "property": "relaxed structure and formation energy", "method": {"name": "r²SCAN", "program": "our DFT code", "known_error": "On alloys and other crystals with few anions or none in our tests, it missed measured formation enthalpies by 0.05 eV per atom and volumes by 1.5% on average. Its competing phases and elements may have used any of our builds. Put on one zero, their energies agreed within 0.13 meV per atom in nine of ten, but about one magnetic run in fifty ended in another state."}, "notes": ["A learned potential took the relaxation's first steps, and DFT finished it. No distortion of lower symmetry was looked for, except any that an order of spins or orbitals brings, so the crystal may be unstable against one.", "The values with spin–orbit coupling rest on a further run, with no atom moved. All the others leave it out. In our tests on six compounds, our DFT code and VASP differed by 0.01 eV per atom on average in the coupling's effect on the formation energy.", "The hull is built from a list of measured and predicted phases of these elements, in the same method. Most of those were relaxed by a learned potential and then loosely by DFT, which in a few left the potential's cell as it was.", "In our tests the cohesive energies of 22 transition metals missed by 0.4 eV per atom on average, and a compound carries its elements' errors in proportion.", "The states at the Fermi level are averaged over about 0.1 eV.", "The formation energy is relative to hcp Y (ferromagnetic in r²SCAN, unlike the real metal; the moments lower that metal by about 40 meV per Y atom), hcp Mg, fcc Pd (ferromagnetic in r²SCAN, unlike the real metal; the moments lower that metal by about 10 meV per Pd atom) and fcc Au.", "Our list of phases has no other structure of this formula, so none was compared."], "structure": {"cell": {"a": 6.81}, "sites": [["Y", "4a", 0, 0, 0], ["Mg", "4b", 0.5, 0.5, 0.5], ["Pd", "4c", 0.25, 0.25, 0.25], ["Au", "4d", 0.75, 0.75, 0.75]], "relaxed_in": "r²SCAN", "before_relaxation": {"source": "a calculated one from the Alexandria database", "space_group": "F-43m", "cell": {"a": 6.857}, "sites": [["Y", "4a", 0, 0, 0], ["Mg", "4b", 0.5, 0.5, 0.5], ["Pd", "4c", 0.25, 0.25, 0.25], ["Au", "4d", 0.75, 0.75, 0.75]]}}, "values": {"formation_energy_eV_per_atom": -0.791, "energy_above_hull_meV_per_atom": 46, "cohesive_energy_eV_per_atom": 4.13, "band_gap_eV": 0.0, "states_at_fermi_level_per_eV_per_atom": 0.57, "unenhanced_sommerfeld_coefficient_mJ_per_K2_per_mol_of_atoms": 1.35, "density_g_per_cm3": 8.76, "volume_Å3_per_atom": 19.74, "magnetic_order": "none", "formation_energy_with_spin_orbit_eV_per_atom": -0.801, "band_gap_with_spin_orbit_eV": 0.0, "states_at_fermi_level_with_spin_orbit_per_eV_per_atom": 0.51, "dimensions_of_bonding": 3, "is_polar": false, "nearest_neighbours_Å": {"Mg–Pd": 2.95, "Y–Au": 2.95, "Y–Pd": 2.95}, "neighbours": {"Y": "4 Pd at 2.95 Å, 4 Au at 2.95 Å and 6 Mg at 3.40 Å", "Mg": "4 Pd at 2.95 Å, 4 Au at 2.95 Å and 6 Y at 3.40 Å", "Pd": "4 Y at 2.95 Å, 4 Mg at 2.95 Å and 6 Au at 3.40 Å", "Au": "4 Y at 2.95 Å, 4 Mg at 2.95 Å and 6 Pd at 3.40 Å"}, "lowest_mixture_of_other_formulas": [{"formula": "YAu", "space_group": "Cmcm", "share_of_atoms": 0.5, "formation_energy_eV_per_atom": -0.957, "structure_is_from": "the Materials Project"}, {"formula": "MgPd", "space_group": "Pm-3m", "share_of_atoms": 0.5, "formation_energy_eV_per_atom": -0.717, "structure_is_from": "the Materials Project"}], "energy_above_that_mixture_meV_per_atom": 46}, "notes_on_the_results": {"notes": ["No lower state came from starting with parallel or opposed spins."]}, "run_times": {"relaxation_and_ground_state": ["The learned potential PET-MAD, first guess at the structure, which DFT may not use (4 atoms): 11 s on 4 vCPUs (AMD EPYC).", "Our DFT code, r²SCAN single point, 8 runs: from 4 s (4 atoms, 432 k-points, spin-polarised, light settings) to 16 s (8 atoms, 216 k-points, spin-polarised, light settings) on 4 vCPUs (AMD EPYC), summing to 58 s.", "Our DFT code, r²SCAN relaxation, 2 runs (4 atoms): 7 s (8×8×8 k-mesh, 4 steps) and 17 s (14×14×14 k-mesh, 3 steps) on 4 vCPUs (AMD EPYC).", "Our DFT code, r²SCAN single point with band energies (4 atoms, 8×8×8 k-mesh, bands at 108 k-points): 8 s on 4 vCPUs (AMD EPYC).", "Our DFT code, r²SCAN single point with density of states (4 atoms, 12×12×12 k-mesh): 12 s on 4 vCPUs (AMD EPYC).", "Our DFT code, r²SCAN+SOC single point with density of states (4 atoms, 12×12×12 k-mesh): 8 s on 16 vCPUs (AMD EPYC).", "Together these used 9.7 vCPU-minutes."]}}